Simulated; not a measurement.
{"formula": "TmAu4", "space_group": "I4/m", "property": "plasma frequency and Fermi velocity", "method": {"name": "r²SCAN", "program": "Our DFT code and BoltzTraP2 26.3.1", "known_error": "In our tests on 28 metals, its plasma frequencies missed the measured ones by 13% in the median and were mostly too high, most of all in the magnets Fe and FeSn, at 1.7 and 2.6 times the measured."}, "notes": ["BoltzTraP2 interpolated the bands from 2547 irreducible k-points. The sums over the Fermi surface are at 300 K, without spin–orbit coupling. The plasma frequency is Drude's, unscreened. All electrons are taken to have one mean free path λ, which isn't calculated. Correlations that make electrons heavier are left out.", "The remaining notes are on the crystal's structure and ground state.", "Tm is calculated as trivalent, with its 4f electrons held in the core, so their moment and levels are left out. Its PAW file is pslibrary's, regenerated with an added f projector that was set by agreement with VASP.", "The ground state's values with spin–orbit coupling are our DFT code's without it, plus the changes that VASP finds in r²SCAN, since our DFT code can't add it with our PAW files that hold 4f electrons in the core."], "values": {"plasma_frequency_eV": 5.13, "rms_fermi_velocity_1e5_m_per_s": 8.21, "resistivity_times_mean_free_path_1e-16_ohm_m2": 16.6, "lowest_plasma_frequency_eV": 5.1, "highest_plasma_frequency_eV": 5.14, "resistivity_times_mean_free_path_along_best_axis_1e-16_ohm_m2": 15.9, "resistivity_times_mean_free_path_along_worst_axis_1e-16_ohm_m2": 17.0}, "structure": {"cell": {"a": 6.705, "c": 4.143}, "sites": [["Tm", "2a", 0, 0, 0], ["Au", "8h", 0.1999, 0.3992, 0]], "relaxed_in": "r²SCAN", "starting_structure": "a calculated one from the Materials Project"}, "ground_state": {"method": "r²SCAN", "program": "our DFT code", "energy_above_hull_meV_per_atom": 0, "magnetic_order_without_4f_moments": "none"}, "notes_on_the_results": {"notes": ["The plasma frequency is 5.14 eV in the ab plane and 5.10 along c, with a root mean square of 5.13. On their own k-mesh, these sums have 0.28 states per eV and atom at the Fermi level.", "The resistivity times λ is 17.0 × 10⁻¹⁶ Ω m² in the ab plane and 15.9 along c, with a harmonic mean of 16.6."]}, "run_times": {"this_property": ["Our DFT code, r²SCAN single point with band energies, 5 runs (5 atoms, 500 k-points): from 13 s (bands at 112 k-points) to 30 s (bands at 320 k-points) on 4 vCPUs (AMD EPYC), summing to 98 s.", "Our DFT code, r²SCAN single point with band energies, 3 runs (5 atoms, 500 k-points): from 9 s (bands at 1,273 k-points) to 16 s (bands at 1,274 k-points) on 16 vCPUs (AMD EPYC), summing to 39 s.", "BoltzTraP2, band interpolation and Boltzmann transport, 4 runs (5 atoms, 4 bands): from 9 s (112 irreducible k-points) to 29 s (2,547 irreducible k-points) on 4 vCPUs (AMD EPYC), summing to 60 s.", "Together these used 21 vCPU-minutes."]}}